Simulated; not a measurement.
{"formula": "Fe4NiIrSi2", "space_group": "P-4m2", "property": "magnetic ground state among collinear orders", "method": {"name": "r²SCAN", "program": "dft", "known_error": "On metals of V to Ni other than oxides and halides in our tests, it told rightly whether a magnet has a net moment or is an antiferromagnet in 82 of 96, made strong magnets' net moments 14% too large on average, and gave moments to 13 of 22 that have no magnetic order. Its competing phases and elements may have used any of our builds. Put on one zero, their energies agreed within 0.13 meV per atom in nine of ten, but about one magnetic run in fifty ended in another state."}, "notes": ["The moments are spins alone, and a site's is that within a sphere whose radius is about 0.4 of its atom's shortest bond.", "A label such as Fe1 counts that element's sites, in the structure's order.", "The values with spin–orbit coupling rest on a further run, with no atom moved and the spins started along c. All the others leave it out.", "The polarisation is averaged over about 0.1 eV.", "Moments that are too large can reverse the polarisation's sign, as they do in iron.", "r²SCAN puts the magnetic metals Cr, Fe and Co too low in energy beside many of their compounds, so one that has been made can seem unstable, most of all where that element is among its competing phases.", "In our tests r²SCAN made most magnetic metals' net moments too large, a few by over half. A weak moment can be several times too large, and even a large one may not be real."], "caution": "Some of these results are doubtful; see the notes after them.", "values": {"magnetic_order": "ferromagnetic", "kind_of_order_is_decided_in_this_method": true, "net_moment_μB_per_formula_unit": 10.72, "magnetisation_T": 1.34, "site_moments_μB": {"Fe1": 1.98, "Fe2": 2.26, "Fe3": 2.95, "Ni": 0.56, "Ir": 0.36, "Si": -0.03}, "spin_polarisation_at_fermi_level_percent": 14, "with_spin_orbit": {"sizes_of_spin_moments_μB": {"Fe": {"from": 1.99, "to": 2.95}, "Ni": 0.56, "Ir": 0.35}, "net_spin_moment_μB_per_formula_unit": 10.72}, "without_it_on_the_same_k_points": {"sizes_of_spin_moments_μB": {"Fe": {"from": 2.0, "to": 2.95}, "Ni": 0.57, "Ir": 0.36}, "net_spin_moment_μB_per_formula_unit": 10.75}, "list_of_orders": [{"order": "parallel spins", "energy_meV_per_magnetic_atom": 0}, {"order": "spins opposed in half of the Fe1–Fe3 pairs at 2.44 Å, none of the Fe2–Fe3 pairs at 2.51 Å and all at 4.71 Å", "energy_meV_per_magnetic_atom": 78}, {"order": "spins opposed in 1/4 of the Fe1–Fe3 pairs at 2.44 Å, 1/4 of the Fe2–Fe3 pairs at 2.51 Å and 1/4 at 4.71 Å", "energy_meV_per_magnetic_atom": 97}, {"order": "spins opposed in all of the Fe1–Fe3 pairs at 2.44 Å, none of the Fe2–Fe3 pairs at 2.51 Å and none at 4.71 Å", "energy_meV_per_magnetic_atom": 133}]}, "structure": {"cell": {"a": 4.033, "c": 5.75}, "sites": [["Fe", "1a", 0, 0, 0], ["Fe", "1c", 0.5, 0.5, 0.5], ["Fe", "2g", 0, 0.5, 0.2398], ["Ni", "1b", 0.5, 0.5, 0], ["Ir", "1d", 0, 0, 0.5], ["Si", "2g", 0, 0.5, 0.7586]], "relaxed_in": "r²SCAN", "starting_structure": "a calculated one from the Open Quantum Materials Database"}, "ground_state": {"method": "r²SCAN", "program": "dft", "energy_above_hull_meV_per_atom": 31}, "notes_on_the_results": {"notes": ["By their coarse meshes of k-points, the list's energies can be several meV off.", "This is the lowest state found from 19 collinear starts. The list's distances and energies, per Fe or Ni atom, are from rougher runs with fewer k-points, on the structure relaxed from parallel spins. With the two compared states relaxed and with the full k-points, the best other state of short period (spins opposed in 1/4 of the Fe1–Fe3 pairs at 2.44 Å, 1/4 of Fe2–Fe3 at 2.51 Å and 3/4 at 4.71 Å) lies 93 meV per Fe or Ni atom higher. An order that turns over less often, as with two layers up and two down, or unevenly, as with one spin in four, lies closer to parallel spins, at +68 meV per Fe or Ni atom with the full k-points, but isn't counted as the best other state. The list leaves out further states, from +107 up."]}}